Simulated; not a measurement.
{"formula": "Ce3Ga", "space_group": "Pm-3m", "property": "magnetic moments under pressure", "method": {"name": "r²SCAN, from cells of slightly less and more volume with the shape and atoms relaxed, at 0 K", "program": "dft", "known_error": "In our tests of r²SCAN on three strongly magnetic metals, the net moment's fall with pressure was within 12% of the measured one in two of them, but three times too small in YFe₂, and in 29 crystals whose d ln m/d ln V was 1 or more, another meta-GGA found no magnetic order in half, and typically differed by a factor of two in the rest."}, "notes": ["The remaining notes are on the crystal's structure and ground state.", "r²SCAN leaves the 4f electron of trivalent Ce at the Fermi level, which can make an insulator a metal. A partly filled 4f shell has several states in r²SCAN, and a calculation can end in one that is up to 0.1 eV per atom above the lowest.", "r²SCAN can give a metal moments that are too large, or that the real one lacks, and can choose the wrong order."], "caution": "Some of these results are doubtful; see the notes after them.", "values": {"log_moment_slope_with_log_volume": 1.88, "hydrostatic_bulk_modulus_GPa": 41.9}, "structure": {"cell": {"a": 4.7}, "sites": [["Ce", "3c", 0, 0.5, 0.5], ["Ga", "1a", 0, 0, 0]], "relaxed_in": "r²SCAN", "starting_structure": "a calculated one from the Materials Project"}, "ground_state": {"method": "r²SCAN", "program": "dft", "energy_above_hull_meV_per_atom": 3, "magnetic_order": "ferromagnetic"}, "notes_on_the_results": {"notes": ["With 2% less and more volume (steps of 0.02 in ln V), and the shape and atoms relaxed, in the same magnetic order, the pressure changes by +0.88 and −0.80 GPa, which is a bulk modulus of 41.9 GPa.", "The integral of the spin density's size, which is 1.06 μB per atom, changes by −3.72% when squeezed and by +3.82% when stretched, so d ln m/d ln V is 1.88. The net moment changes by −0.129 and +0.133 μB per formula unit.", "Its elastic constants give a hydrostatic bulk modulus of 39.6 GPa instead, so the modulus and any slopes are rough.", "The remaining notes are on the crystal's structure and ground state.", "Learned potentials relaxed some other structures of this formula and put them higher, and DFT didn't calculate them, so one may still be lower."]}, "run_times": {"this_property": ["r²SCAN relaxation in a fixed cell, 3 runs (4 atoms, 2,048 k-points, spin-polarised, 1 step): 23 to 31 s each on 16 vCPUs (AMD EPYC), summing to 81 s."]}}